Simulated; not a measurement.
{"formula": "RhIr2Pd", "space_group": "R-3m", "property": "Mössbauer parameters", "of": {"nucleus": "193Ir"}, "method": {"name": "r²SCAN", "program": "dft", "known_error": "These runs use's own PAW data, which differ from the ground state's."}, "notes": ["Spin–orbit coupling is left out, which can move the gradients at and beside Ir. In our tests it moved some heavy elements' by next to nothing, and Bi's in Bi₂Se₃ by over half.", "The line was fitted to shifts from −2.26 to +0.26 mm/s, so one outside that range may be further off."], "structure": {"cell": {"a": 2.719, "c": 26.635}, "sites": [["Rh", "3a", 0, 0, 0], ["Ir", "6c", 0, 0, 0.2521], ["Pd", "3b", 0, 0, 0.5]], "relaxed_in": "r²SCAN", "starting_structure": "a calculated one from the Alexandria database"}, "values": {"sites": {"Ir": {"isomer_shift_mm_per_s": 0.31, "quadrupole_splitting_mm_per_s": 0.72, "Vzz_1e21_V_per_m2": 4.64, "asymmetry": 0, "Vzz_axis": "along c"}}}, "ground_state": {"method": "r²SCAN", "program": "dft", "energy_above_hull_meV_per_atom": 67, "magnetic_order": "none"}, "notes_on_the_results": {"notes": ["The parameters are for atoms at rest. Velocities are for the γ ray of 73 keV. The splitting has the sign of eQVzz, for the ground level's tabulated quadrupole moment Q of +751 mb (Stone, IAEA, INDC(NDS)-0833, 2021).", "By Löwdin's projections in the DFT code, Ir's d orbitals hold 7.86 electrons, and dxy + dx²−y² − (dxz + dyz)/2 − dz² is −0.07, with z along the axis of Vzz. These counts move charge from anions to cations, so they compare only between sites with like neighbours, and to about 0.03 electron. A positive imbalance makes Vzz more positive, but uneven p orbitals, which aren't counted, often outweigh it.", "The isomer shift is against Ir metal, from the density at the nucleus by a straight line that is fitted to the measured shifts of 7 sites. So few sites make the known error itself unsure, and five of them are complex ions, which we calculated in salts of our own choice."]}, "run_times": {"this_property": ["r²SCAN single point with electric field gradients (4 atoms, 21,296 k-points): 3.2 min on 4 vCPUs (Intel Xeon).", "r²SCAN single point with electric field gradients on a coarser k-mesh as a check (4 atoms, 8,192 k-points): 68 s on 4 vCPUs (Intel Xeon).", "r²SCAN single point (4 atoms, 3,456 k-points): 42 s on 4 vCPUs (Intel Xeon).", "Together these used 20 vCPU-minutes."]}}